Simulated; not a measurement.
{"material": "Pb(111) on Si-ended W₅Si₃(110) (W₅Si₃ structure)", "family": "metal films on silicides and a germanide", "design": {"metal": "Pb(111)", "substrate": "W5Si3(110):Si"}, "interface": "Pb(111) on Si-ended W₅Si₃(110) (W₅Si₃ structure)", "metal_structure": "fcc", "model": "A clean film on a clean face, at 0 K. It is strained to a common cell with at least six of its atoms to a layer, and never to a smaller one or a multiple of that, even where the two lattices match, so it usually meets the face at many different sites. The work of adhesion is the work to part them, or twice the metal's surface energy if that is less. The contact angle follows from it by the Young–Dupré equation.", "method": "r²SCAN+rVV10 with PAW at 450 eV, in the DFT code. The learned potential PET-MAD searched for the face's reconstruction and the film's placing, and DFT relaxed the lowest that it found, with the ceramic's lower half held and the film's outer layers rigid. There is no dipole correction. Each material's crystal and surface energy, and an insulator's band edges, were calculated once beforehand, and aren't among this design's timed runs.", "check_against_measurements": {"summary": "No measurement of wetting was found for these crystals, so the values are unchecked. On insulating oxides and halides, the same method's changes were 0.73 J/m² off, against 0.84 for predicting none.", "properties": {}}, "warnings": ["This face's ending names its highest atoms, or an ionic crystal's highest cation, which needn't make up its whole outer plane."], "caution": "Some of these results are doubtful; see the notes after them.", "work_of_adhesion_J_per_m2": 0.93, "work_to_part_J_per_m2": 1.17, "work_to_part_before_sides_relax_J_per_m2": 1.53, "work_to_part_by_PET_MAD_J_per_m2": 0.77, "given_back_as_sides_relax_J_per_m2": {"film": 0.34, "ceramic": 0.02}, "contact_angle_degrees": 0, "metal_surface_energy_J_per_m2": 0.47, "ceramic_surface_energy_mean_of_both_faces_J_per_m2": 2.75, "first_layer_above_highest_ceramic_atom_angstrom": 2.15, "first_layer_to_nearest_ceramic_atom": {"Pb–W": {"least_angstrom": 2.99, "mean_angstrom": 3.68, "film_atoms": 12, "film_atoms_near_the_least": 4, "near_means_within_angstrom": 0.35}, "Pb–Si": {"least_angstrom": 2.78, "mean_angstrom": 3.02, "film_atoms": 12, "film_atoms_near_the_least": 6, "near_means_within_angstrom": 0.35}}, "in_the_top_angstrom_of_a_cell_of_the_bare_face": "3 Si", "area_angstrom2": 133.9, "film_principal_strains": [0.0396, 0.0099], "angle_as_laid_between_film_shortest_in_plane_bond_and_face_shortest_repeat_degrees": 9.2, "k_mesh": [4, 2, 1], "crystals": ["W₅Si₃ is indexed in I4/mcm, with a = 9.601 Å, c = 4.930 Å, as DFT relaxed it. It started from the Materials Project's entry mp-31219, which PET-MAD relaxed first."], "structure_relaxed_by_PET_MAD": {"cell_angstrom": [[-5.54, 4.634, 0.0], [-12.271, -13.903, 0.0], [0.0, 0.0, 34.747]], "elements": ["W", "W", "W", "W", "W", "W", "W", "W", "Si", "Si", "Si", "Si", "W", "W", "W", "W", "W", "W", "W", "W", "Si", "Si", "Si", "Si", "Si", "Si", "Si", "Si", "W", "W", "W", "W", "W", "W", "W", "W", "W", "W", "W", "W", "W", "W", "W", "W", "Si", "Si", "Si", "Si", "W", "W", "W", "W", "W", "W", "W", "W", "Si", "Si", "Si", "Si", "Si", "Si", "Si", "Si", "W", "W", "W", "W", "W", "W", "W", "W", "Si", "Si", "Si", "Si", "W", "W", "W", "W", "W", "W", "W", "W", "Si", "Si", "Si", "Si", "Si", "Si", "Si", "Si", "W", "W", "W", "W", "W", "W", "W", "W", "W", "W", "W", "W", "W", "W", "W", "W", "Si", "Si", "Si", "Si", "W", "W", "W", "W", "W", "W", "W", "W", "Si", "Si", "Si", "Si", "Si", "Si", "Si", "Si", "Pb", "Pb", "Pb", "Pb", "Pb", "Pb", "Pb", "Pb", "Pb", "Pb", "Pb", "Pb", "Pb", "Pb", "Pb", "Pb", "Pb", "Pb", "Pb", "Pb", "Pb", "Pb", "Pb", "Pb", "Pb", "Pb", "Pb", "Pb", "Pb", "Pb", "Pb", "Pb", "Pb", "Pb", "Pb", "Pb", "Pb", "Pb", "Pb", "Pb", "Pb", "Pb", "Pb", "Pb", "Pb", "Pb", "Pb", "Pb"], "positions_angstrom": [[-14.151, -5.353, 5.769], [-6.928, -5.353, 5.769], [-15.834, -9.987, 5.769], [-5.246, -0.719, 5.769], [-11.727, -6.233, 5.77], [-10.044, -1.599, 5.77], [-13.41, -10.868, 5.77], [-2.821, -1.599, 5.77], [-13.779, -8.111, 5.5], [-12.096, -3.477, 5.5], [-3.191, 1.157, 5.5], [-4.874, -3.477, 5.5], [-11.512, -8.934, 6.568], [-9.829, -4.3, 6.568], [-0.924, 0.335, 6.568], [-8.146, 0.335, 6.568], [-16.044, -7.289, 6.569], [-8.822, -7.289, 6.569], [-5.456, 1.98, 6.569], [-7.139, -2.654, 6.569], [-9.559, -9.644, 7.984], [-7.876, -5.01, 7.984], [-16.781, -9.644, 7.984], [-6.193, -0.375, 7.984], [-10.774, -6.577, 7.984], [-9.092, -1.943, 7.984], [-12.457, -11.211, 7.984], [-1.869, -1.943, 7.984], [-13.359, -6.959, 7.965], [-11.676, -2.325, 7.965], [-2.771, 2.309, 7.965], [-4.454, -2.325, 7.965], [-14.196, -9.26, 7.967], [-12.513, -4.625, 7.967], [-3.608, 0.009, 7.967], [-5.29, -4.625, 7.967], [-16.016, -7.298, 9.3], [-8.794, -7.298, 9.3], [-5.428, 1.971, 9.3], [-7.111, -2.663, 9.3], [-11.54, -8.922, 9.299], [-9.858, -4.288, 9.299], [-0.952, 0.346, 9.299], [-8.175, 0.346, 9.299], [-13.778, -8.109, 10.248], [-12.095, -3.475, 10.248], [-3.19, 1.16, 10.248], [-4.873, -3.475, 10.248], [-11.65, -6.26, 10.334], [-9.967, -1.626, 10.334], [-13.333, -10.895, 10.334], [-2.744, -1.626, 10.334], [-14.224, -5.326, 10.335], [-7.002, -5.326, 10.335], [-15.907, -9.96, 10.335], [-5.319, -0.691, 10.335], [-9.326, -5.793, 11.352], [-7.643, -1.159, 11.352], [-11.009, -10.427, 11.352], [-5.96, 3.476, 11.352], [-10.168, -8.11, 11.352], [-8.485, -3.476, 11.352], [-11.85, -12.744, 11.352], [-6.802, 1.159, 11.352], [-15.064, -7.638, 12.368], [-7.848, -7.647, 12.371], [-4.479, 1.624, 12.364], [-6.162, -3.007, 12.366], [-12.484, -8.574, 12.374], [-10.807, -3.948, 12.371], [-1.899, 0.689, 12.367], [-3.582, -3.942, 12.366], [-12.939, -5.796, 12.47], [-5.719, -5.8, 12.453], [-14.62, -10.426, 12.453], [-4.034, -1.162, 12.46], [-10.685, -6.61, 13.398], [-9.004, -1.976, 13.396], [-12.368, -11.243, 13.394], [-1.781, -1.973, 13.39], [-9.651, -9.607, 13.402], [-7.968, -4.975, 13.398], [-16.871, -9.609, 13.399], [-6.283, -0.341, 13.393], [-15.939, -7.334, 14.771], [-8.708, -7.321, 14.785], [-5.348, 1.941, 14.763], [-7.027, -2.698, 14.772], [-11.63, -8.899, 14.791], [-9.938, -4.256, 14.779], [-1.036, 0.378, 14.774], [-8.256, 0.373, 14.765], [-14.201, -9.272, 14.723], [-12.516, -4.634, 14.754], [-3.61, -0.003, 14.736], [-5.295, -4.636, 14.711], [-13.361, -6.952, 14.757], [-6.137, -6.948, 14.726], [-15.042, -11.585, 14.715], [-4.455, -2.315, 14.739], [-9.598, -9.624, 16.148], [-7.922, -4.988, 16.156], [-16.835, -9.63, 16.146], [-6.239, -0.356, 16.138], [-10.736, -6.593, 16.151], [-9.038, -1.956, 16.142], [-12.415, -11.233, 16.153], [-1.825, -1.959, 16.14], [-12.932, -5.792, 17.159], [-5.709, -5.776, 17.112], [-14.62, -10.443, 17.114], [-4.031, -1.158, 17.156], [-12.518, -8.583, 17.156], [-10.801, -3.917, 17.13], [-1.912, 0.694, 17.116], [-3.587, -3.942, 17.1], [-15.078, -7.671, 17.118], [-7.823, -7.632, 17.143], [-4.482, 1.631, 17.1], [-6.158, -3.009, 17.115], [-10.162, -8.11, 18.149], [-8.49, -3.458, 18.23], [-11.849, -12.766, 18.23], [-6.804, 1.158, 18.198], [-9.343, -5.763, 18.187], [-7.642, -1.136, 18.203], [-10.998, -10.462, 18.169], [-5.969, 3.455, 18.21], [-12.068, -4.397, 19.85], [-14.426, -2.46, 20.657], [-13.923, -7.126, 19.842], [-15.848, -9.905, 20.645], [-17.118, -4.44, 20.56], [-18.48, -7.507, 20.828], [-19.182, -10.999, 20.914], [-18.943, -14.514, 20.889], [-21.435, -8.67, 19.842], [-22.224, -12.179, 19.843], [-10.0, -1.777, 20.566], [-12.882, 0.529, 20.799], [-9.82, -3.719, 23.355], [-12.462, -1.489, 23.554], [-13.345, -4.839, 23.582], [-14.12, -8.242, 23.316], [-16.217, -2.397, 23.596], [-16.707, -5.936, 23.591], [-17.504, -9.336, 23.527], [-18.06, -12.823, 23.624], [-20.355, -6.994, 23.581], [-21.024, -10.538, 23.64], [-21.472, -14.026, 23.423], [-24.308, -11.801, 23.666], [-8.517, -2.114, 26.387], [-11.286, 0.203, 26.387], [-11.947, -3.273, 26.387], [-12.607, -6.749, 26.387], [-14.717, -0.956, 26.387], [-15.377, -4.432, 26.387], [-16.037, -7.907, 26.387], [-16.698, -11.383, 26.387], [-18.807, -5.59, 26.387], [-19.467, -9.066, 26.387], [-20.128, -12.542, 26.387], [-22.897, -10.224, 26.387], [-11.244, -5.204, 29.248], [-14.014, -2.887, 29.248], [-14.674, -6.362, 29.248], [-15.334, -9.838, 29.248], [-17.444, -4.045, 29.248], [-18.104, -7.521, 29.248], [-18.764, -10.997, 29.248], [-19.424, -14.473, 29.248], [-21.534, -8.68, 29.248], [-22.194, -12.155, 29.248], [-10.583, -1.728, 29.248], [-13.353, 0.589, 29.248]]}, "structure_relaxed_by_DFT": {"cell_angstrom": [[-5.54, 4.634, 0.0], [-12.271, -13.903, 0.0], [0.0, 0.0, 34.747]], "elements": ["W", "W", "W", "W", "W", "W", "W", "W", "Si", "Si", "Si", "Si", "W", "W", "W", "W", "W", "W", "W", "W", "Si", "Si", "Si", "Si", "Si", "Si", "Si", "Si", "W", "W", "W", "W", "W", "W", "W", "W", "W", "W", "W", "W", "W", "W", "W", "W", "Si", "Si", "Si", "Si", "W", "W", "W", "W", "W", "W", "W", "W", "Si", "Si", "Si", "Si", "Si", "Si", "Si", "Si", "W", "W", "W", "W", "W", "W", "W", "W", "Si", "Si", "Si", "Si", "W", "W", "W", "W", "W", "W", "W", "W", "Si", "Si", "Si", "Si", "Si", "Si", "Si", "Si", "W", "W", "W", "W", "W", "W", "W", "W", "W", "W", "W", "W", "W", "W", "W", "W", "Si", "Si", "Si", "Si", "W", "W", "W", "W", "W", "W", "W", "W", "Si", "Si", "Si", "Si", "Si", "Si", "Si", "Si", "Pb", "Pb", "Pb", "Pb", "Pb", "Pb", "Pb", "Pb", "Pb", "Pb", "Pb", "Pb", "Pb", "Pb", "Pb", "Pb", "Pb", "Pb", "Pb", "Pb", "Pb", "Pb", "Pb", "Pb", "Pb", "Pb", "Pb", "Pb", "Pb", "Pb", "Pb", "Pb", "Pb", "Pb", "Pb", "Pb", "Pb", "Pb", "Pb", "Pb", "Pb", "Pb", "Pb", "Pb", "Pb", "Pb", "Pb", "Pb"], "positions_angstrom": [[-14.151, -5.353, 5.769], [-6.928, -5.353, 5.769], [-15.834, -9.987, 5.769], [-5.246, -0.719, 5.769], [-11.727, -6.233, 5.77], [-10.044, -1.599, 5.77], [-13.41, -10.868, 5.77], [-2.821, -1.599, 5.77], [-13.779, -8.111, 5.5], [-12.096, -3.477, 5.5], [-3.191, 1.157, 5.5], [-4.874, -3.477, 5.5], [-11.512, -8.934, 6.568], [-9.829, -4.3, 6.568], [-0.924, 0.335, 6.568], [-8.146, 0.335, 6.568], [-16.044, -7.289, 6.569], [-8.822, -7.289, 6.569], [-5.456, 1.98, 6.569], [-7.139, -2.654, 6.569], [-9.559, -9.644, 7.984], [-7.876, -5.01, 7.984], [-16.781, -9.644, 7.984], [-6.193, -0.375, 7.984], [-10.774, -6.577, 7.984], [-9.092, -1.943, 7.984], [-12.457, -11.211, 7.984], [-1.869, -1.943, 7.984], [-13.359, -6.959, 7.965], [-11.676, -2.325, 7.965], [-2.771, 2.309, 7.965], [-4.454, -2.325, 7.965], [-14.196, -9.26, 7.967], [-12.513, -4.625, 7.967], [-3.608, 0.009, 7.967], [-5.29, -4.625, 7.967], [-16.016, -7.298, 9.3], [-8.794, -7.298, 9.3], [-5.428, 1.971, 9.3], [-7.111, -2.663, 9.3], [-11.54, -8.922, 9.299], [-9.858, -4.288, 9.299], [-0.952, 0.346, 9.299], [-8.175, 0.346, 9.299], [-13.778, -8.109, 10.248], [-12.095, -3.475, 10.248], [-3.19, 1.16, 10.248], [-4.873, -3.475, 10.248], [-11.65, -6.26, 10.334], [-9.967, -1.626, 10.334], [-13.333, -10.895, 10.334], [-2.744, -1.626, 10.334], [-14.224, -5.326, 10.335], [-7.002, -5.326, 10.335], [-15.907, -9.96, 10.335], [-5.319, -0.691, 10.335], [-9.326, -5.793, 11.352], [-7.643, -1.159, 11.352], [-11.009, -10.427, 11.352], [-5.96, 3.476, 11.352], [-10.168, -8.11, 11.352], [-8.485, -3.476, 11.352], [-11.85, -12.744, 11.352], [-6.802, 1.159, 11.352], [-15.064, -7.642, 12.366], [-7.843, -7.65, 12.366], [-4.476, 1.626, 12.357], [-6.16, -3.009, 12.36], [-12.493, -8.573, 12.366], [-10.811, -3.948, 12.364], [-1.904, 0.692, 12.362], [-3.588, -3.944, 12.355], [-12.937, -5.795, 12.472], [-5.714, -5.796, 12.464], [-14.62, -10.426, 12.466], [-4.032, -1.16, 12.456], [-10.686, -6.615, 13.39], [-9.002, -1.98, 13.386], [-12.369, -11.244, 13.385], [-1.787, -1.974, 13.382], [-9.649, -9.609, 13.391], [-7.964, -4.978, 13.384], [-16.871, -9.608, 13.388], [-6.277, -0.343, 13.382], [-15.942, -7.337, 14.761], [-8.706, -7.322, 14.762], [-5.343, 1.944, 14.743], [-7.033, -2.709, 14.751], [-11.629, -8.906, 14.763], [-9.931, -4.253, 14.757], [-1.03, 0.386, 14.752], [-8.26, 0.376, 14.741], [-14.202, -9.275, 14.743], [-12.513, -4.64, 14.753], [-3.61, -0.004, 14.727], [-5.295, -4.641, 14.733], [-13.359, -6.952, 14.752], [-6.132, -6.948, 14.738], [-15.038, -11.583, 14.736], [-4.456, -2.314, 14.728], [-9.599, -9.629, 16.128], [-7.92, -4.999, 16.14], [-16.832, -9.628, 16.123], [-6.25, -0.354, 16.114], [-10.732, -6.598, 16.129], [-9.041, -1.962, 16.12], [-12.417, -11.23, 16.145], [-1.816, -1.962, 16.116], [-12.933, -5.794, 17.132], [-5.712, -5.784, 17.122], [-14.622, -10.44, 17.128], [-4.034, -1.161, 17.094], [-12.515, -8.57, 17.101], [-10.805, -3.932, 17.094], [-1.919, 0.684, 17.083], [-3.598, -3.93, 17.069], [-15.056, -7.662, 17.102], [-7.812, -7.653, 17.097], [-4.468, 1.605, 17.072], [-6.153, -3.0, 17.083], [-10.157, -8.113, 18.132], [-8.484, -3.461, 18.205], [-11.846, -12.765, 18.208], [-6.804, 1.155, 18.186], [-9.334, -5.77, 18.169], [-7.654, -1.136, 18.174], [-10.998, -10.459, 18.165], [-5.951, 3.45, 18.181], [-11.973, -4.444, 19.812], [-14.337, -2.492, 20.56], [-13.928, -7.089, 19.815], [-15.779, -9.9, 20.47], [-17.12, -4.432, 20.505], [-18.575, -7.48, 20.716], [-19.233, -10.929, 20.785], [-18.918, -14.555, 20.776], [-21.473, -8.639, 19.809], [-22.223, -12.215, 19.802], [-9.963, -1.762, 20.457], [-12.86, 0.523, 20.729], [-9.892, -3.612, 23.252], [-12.626, -1.379, 23.552], [-13.312, -4.871, 23.508], [-14.266, -8.246, 23.085], [-16.122, -2.377, 23.544], [-16.711, -5.971, 23.526], [-17.48, -9.316, 23.337], [-18.07, -12.84, 23.498], [-20.331, -6.981, 23.526], [-21.006, -10.569, 23.589], [-21.54, -14.075, 23.374], [-24.298, -11.798, 23.613], [-8.503, -2.105, 26.235], [-11.273, 0.212, 26.235], [-11.934, -3.264, 26.235], [-12.594, -6.739, 26.235], [-14.703, -0.946, 26.235], [-15.364, -4.422, 26.235], [-16.024, -7.898, 26.235], [-16.684, -11.374, 26.235], [-18.794, -5.581, 26.235], [-19.454, -9.056, 26.235], [-20.114, -12.532, 26.235], [-22.884, -10.215, 26.235], [-11.23, -5.194, 29.095], [-14.0, -2.877, 29.095], [-14.66, -6.353, 29.095], [-15.321, -9.829, 29.095], [-17.43, -4.036, 29.095], [-18.09, -7.512, 29.095], [-18.751, -10.987, 29.095], [-19.411, -14.463, 29.095], [-21.521, -8.67, 29.095], [-22.181, -12.146, 29.095], [-10.57, -1.719, 29.095], [-13.34, 0.598, 29.095]]}, "work_of_adhesion_is_capped": "The calculated work to part is larger than the metal's own work of cohesion, so the work of adhesion is the latter. The work to part is the interface's, and a margin of under about 0.1 J/m² doesn't settle which would break first.", "notes_on_the_results": {"warnings": ["The first layer's atoms have moved sideways against one another by 0.6 Å in rms, so that layer has turned or rearranged under the rest of the film, and the results are for that structure. In PET-MAD this placing takes 0.77 J/m² to part, against a median of 0.77 for all 16."]}, "run_times": ["search of a film's placings with PET-MAD (176 atoms): 199 s on 16 vCPUs (AMD EPYC).", "r²SCAN+rVV10 relaxation of a slab (176 atoms): 533 s on 60 vCPUs (Intel Xeon).", "r²SCAN+rVV10 relaxation of a slab, 4 runs (48 to 128 atoms): 63 to 667 s each on 16 vCPUs (AMD EPYC)."]}